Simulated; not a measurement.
{"formula": "Sr2CaSnSe4", "space_group": "P2/m", "property": "refractive index and optical absorption", "method": {"name": "r²SCAN+rVV10 by independent particles, moved to HSE06's gap, without excitons, local fields, phonons or spin–orbit coupling", "program": "dft", "known_error": "In our tests on 54 crystals with direct gaps over 1.2 eV, it missed the refractive index measured below the gap by 3% on average, while Abbe numbers were about a quarter too high, and absorption near the edge was often only half the measured."}, "notes": ["The onsets share the error of HSE06's gap. In our tests on 150 semiconductors to which it gave 1 to 4 eV, HSE06 missed the measured gap by 0.3 eV on average, and was up to about 1 eV too narrow in ionic ones.", "Coordinates of k are in the reciprocal axes of the conventional cell.", "The remaining notes are on the crystal's structure and ground state.", "The gap in r²SCAN+rVV10 is typically 20 to 30% too narrow, by our tests."], "values": {"refractive_index_at_long_wavelengths": 2.57, "electronic_permittivity": 6.6, "refractive_index_at_589_nm": 2.82, "refractive_index_at_589_nm_by_polarisation": {"at 7° from a": 2.78, "nearly perpendicular to the ab plane": 2.83, "along b": 2.84}, "birefringence_at_long_wavelengths": 0.04, "birefringence_at_589_nm": 0.062, "abbe_number": null, "onset_of_direct_absorption_at_1_per_μm_eV": 2.51, "onset_above_band_gap_eV": 0.18, "onset_of_direct_absorption_at_10_per_μm_eV": 3.14, "direct_absorption_at_589_nm_per_μm": 0, "efficiency_of_an_ideal_solar_cell_0.5_μm_thick_by_direct_absorption_percent": 11.4}, "structure": {"cell": {"a": 7.47, "b": 4.32, "c": 7.512, "beta": 109.41}, "sites": [["Sr", "1a", 0, 0, 0], ["Sr", "1f", 0, 0.5, 0.5], ["Ca", "1e", 0.5, 0.5, 0], ["Sn", "1g", 0.5, 0, 0.5], ["Se", "2m", 0.2611, 0, 0.7567], ["Se", "2n", 0.2586, 0.5, 0.2489]], "relaxed_in": "r²SCAN+rVV10", "starting_structure": "a calculated one from the Alexandria database"}, "ground_state": {"method": "r²SCAN+rVV10", "program": "dft", "energy_above_hull_meV_per_atom": 43, "magnetic_order": "none"}, "notes_on_the_results": {"notes": ["Every transition is moved up by 0.30 eV, which makes the least direct gap 2.40 eV, as in HSE06. The band gap in HSE06 is 2.33 eV, and without phonons nothing is absorbed between the two.", "The transition across r²SCAN+rVV10's least direct gap, at the zone-boundary point k = (0, 0, 0.5), is allowed: its Kane energy 2|p|²/m is 1.24 eV, as a mean over polarisations.", "Some polarisation reaches 1 per μm at 2.44 eV, and at 2.83 eV all of them do, a spread of 0.39 eV. The first polarisation lies at 46° from c and the last at 34° from c, 80° apart.", "Up to 9 eV, the mean ε₂, smoothed, has a peak of 13 at 4.6 eV.", "The mean index rises by 0.2694 from 656 to 486 nm, for an Abbe number of 6.8, which doesn't count, since the crystal absorbs at or near those wavelengths.", "Sunlight (AM1.5G) offers 8.5 mA/cm² above the band gap of 2.33 eV, of which a film 500 nm thick on a mirror, with no reflection at its front, absorbs 6.1 by direct transitions. With only the radiative loss of a perfect absorber with that gap, a film's efficiency would be 11.4%.", "Spin–orbit coupling, which is left out, narrows the band gap by 0.05 eV, but hardly changes the least direct one."]}, "run_times": {"this_property": ["HSE06 single point with band energies (8 atoms, 48 k-points, bands at 7 k-points): 30 s on 16 vCPUs (AMD EPYC).", "r²SCAN+rVV10 single point with independent-particle optics, 2 runs (8 atoms, 80 k-points): 32 s (1 k-point for the optics, 31 empty bands) and 13 min (56 empty bands) on 4 vCPUs (AMD EPYC).", "Together these used 61 vCPU-minutes."]}}